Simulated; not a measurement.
{"formula": "LiGdOSe", "space_group": "P4/nmm", "property": "magnetic ground state among collinear orders", "method": {"name": "r²SCAN", "program": "dft", "known_error": "On compounds whose moments are Gd's in our tests, it told rightly whether a magnet has a net moment or is an antiferromagnet in 74 of 88, and gave a net moment to 14 of the 68 antiferromagnets. Its competing phases and elements may have used any of our builds. Put on one zero, their energies agreed within 0.13 meV per atom in nine of ten, but about one magnetic run in fifty ended in another state."}, "notes": ["The moments are spins alone, and a site's is that within a sphere whose radius is about 0.4 of its atom's shortest bond.", "The gap in r²SCAN is typically 20 to 30% too narrow, by our tests."], "caution": "Some of these results are doubtful; see the notes after them.", "structure": {"origin_choice": 2, "cell": {"a": 3.938, "c": 8.935}, "sites": [["Li", "2a", 0.75, 0.25, 0], ["Gd", "2c", 0.25, 0.25, 0.3728], ["O", "2b", 0.75, 0.25, 0.5], ["Se", "2c", 0.25, 0.25, 0.8223]], "relaxed_in": "r²SCAN", "starting_structure": "a calculated one, made by putting other elements into a structure from the Materials Project or the Crystallography Open Database and relaxing it with the learned potential PET-OMat"}, "values": {"magnetic_order": "antiferromagnetic", "kind_of_order_is_decided_in_this_method": true, "net_moment_μB_per_formula_unit": 0.0, "site_moments_μB": {"Gd": [6.85, -6.85]}, "list_of_orders": [{"order": "spins opposed in all of the Gd–Gd pairs at 3.59 Å, none at 3.94 Å and none at 7.22 Å", "energy_meV_per_magnetic_atom": -4.9}, {"order": "the ground state's order (spins opposed in all of the Gd–Gd pairs at 3.59 Å, none at 3.94 Å and all at 7.22 Å)", "energy_meV_per_magnetic_atom": -4.9}, {"order": "spins opposed in half of the Gd–Gd pairs at 3.59 Å, all at 3.94 Å and half at 7.22 Å", "energy_meV_per_magnetic_atom": -4.3}, {"order": "spins opposed in half of the Gd–Gd pairs at 3.59 Å, half at 3.94 Å and half at 7.22 Å", "energy_meV_per_magnetic_atom": -3.4}, {"order": "parallel spins", "energy_meV_per_magnetic_atom": 0}]}, "ground_state": {"method": "r²SCAN", "program": "dft", "energy_above_hull_meV_per_atom": 9}, "notes_on_the_results": {"notes": ["By their coarse meshes of k-points, the list's energies can be several meV off.", "Spins are opposed in all of the Gd–Gd pairs at 3.59 Å and in none at 3.94 Å. The spins form alternating (001) layers, 2.3 to 6.7 Å apart.", "This is the lowest state found from seven collinear starts. The list's distances and energies, per Gd, are from rougher runs with fewer k-points, on the structure relaxed from parallel spins. With the full k-points, and relaxed only where that promised a gain, this state lies 4.9 meV per Gd below parallel spins. Relaxing this order promised next to no gain, so its structure is the one to which the parallel start relaxed. The list leaves out further states, from −2.2 up."]}}